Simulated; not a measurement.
{"formula": "IO2", "space_group": "P2_1/c", "property": "spin–orbit splittings at the band edges", "method": {"name": "r²SCAN with spin–orbit coupling", "program": "dft", "known_error": "In our tests on 11 semiconductors with no atom heavier than tellurium, r²SCAN's split-off energies were typically 5% under the measured ones (in Carrier and Wei, arXiv:cond-mat/0403409), while its gaps are usually too narrow, and its spin splittings have had only one test against measurement (Sakano et al., arXiv:1205.3005)."}, "notes": ["The bands, and so the gap, were made self-consistent with spin–orbit coupling, with no atom moved.", "The crystal has an inversion, which with time reversal keeps every level twofold, so no band's spins are split.", "Coordinates of k are in the reciprocal axes of the conventional cell.", "The remaining notes are on the crystal's structure and ground state.", "The gap in r²SCAN+rVV10 is typically 20 to 30% too narrow, by our tests."], "structure": {"cell": {"a": 7.663, "b": 6.682, "c": 8.267, "beta": 116.2}, "sites": [["I", "4e", 0.1381, 0.1305, 0.3106], ["I", "4e", 0.3234, 0.7433, 0.1398], ["O", "4e", 0.0588, 0.7428, 0.5067], ["O", "4e", 0.3098, 0.0516, 0.2097], ["O", "4e", 0.3148, 0.0482, 0.5528], ["O", "4e", 0.3199, 0.6492, 0.3415]], "relaxed_in": "r²SCAN+rVV10", "starting_structure": "a measured one from the Crystallography Open Database"}, "values": {"r²SCAN_gap_without_the_coupling_eV": 1.8, "r²SCAN_gap_with_the_coupling_eV": 1.79, "valence_top_at": "zone-boundary point k = (0.5, 0, 0)", "conduction_bottom_at": "near k = (0, 0.42, 0)", "valence_spin_splitting_meV": 0, "valence_spin_splitting_coefficient_α_eV_Å": 0, "conduction_spin_splitting_meV": 0, "conduction_spin_splitting_coefficient_α_eV_Å": 0}, "ground_state": {"method": "r²SCAN+rVV10", "program": "dft", "energy_above_hull_meV_per_atom": 13, "magnetic_order": "none"}, "notes_on_the_results": {"notes": ["Without the coupling, neither edge is a threefold level that lies clear of the other bands, so no split-off energy is given."]}, "run_times": {"this_property": ["r²SCAN single point (24 atoms, 30 k-points): 13 s on 4 vCPUs (AMD EPYC).", "r²SCAN single point (24 atoms, 120 k-points): 10 s on 16 vCPUs (AMD EPYC).", "r²SCAN single point with band energies, 2 runs (24 atoms, 30 k-points): 9 s (bands at 26 k-points) and 23 s (bands at 85 k-points) on 16 vCPUs (AMD EPYC).", "r²SCAN+SOC single point with band energies (24 atoms, 30 k-points, with a search for the band edges over many further k-points): 26 s on 16 vCPUs (AMD EPYC).", "Together these used 19 vCPU-minutes."]}}